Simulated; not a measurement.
{"material": "amorphous Zr₀.₉Ti₀.₁O₂ on monolayer MoSe₂", "family": "amorphous insulators on monolayer channels", "design": {"channel": "MoSe2", "host": "Zr", "guest": "Ti", "share": 0.1, "nitrogen": 0}, "what": "one periodic stack of amorphous Zr₀.₉Ti₀.₁O₂ and monolayer MoSe₂, with two interfaces", "formula": "Mo12Ti4Zr36H8O84Se24", "method": "A stack is periodic, with one perfect trigonal prismatic sheet of 12 formula units between the two faces of a film of the insulator. The film was melted and quenched alone by the learned potential PET-MAD, with every mass set to 25 u, and four hydrogens on each face, which extra anions balance (two H₂O in an oxide). Restraints kept it within 21 Å, the anions apart, and each hydrogen on an anion near its face. That potential, with D3's dispersion, laid the sheet on the film and set the stack's height. Then r²SCAN+rVV10 relaxed its atoms for up to about eight steps at Γ, and r²SCAN at one other k-point lined up the sheet and the film's middle by the potentials at their atoms. The insulator's edges are medians over 6 cells of the glass alone, which PET-MAD quenched and r²SCAN relaxed. They are from PBE0 with 1/ε∞ of exact exchange, in one snapshot of PET-MAD's zero-point and 300 K vibrations. The sheet is cut from the 2H crystal, as r²SCAN+rVV10 relaxes that. Its edges are the free sheet's in HSE06, each moved as spin–orbit coupling moves r²SCAN's. The code is our DFT code, but for the crystal, the spin–orbit shifts and the glass's ε∞, which are VASP's.", "check_against_measurements": {"summary": "This method failed its check, against 20 barriers for holes by photoemission on MoS₂ and WS₂ of one or more layers. A change of insulator was 1.31 eV off (root mean square), where 0.5 was allowed and predicting no change gives 1.28. The values were 1.0 eV off, and the worst, one each of TiO₂ and ZnO, 2.5 eV. Three changes of channel on silica were 0.95 eV off, against 0.57. Six conduction edges by internal photoemission were from 0.4 eV too low to 1.4 eV too high. These figures are from before hydrogen was tethered to the anions in the melt. The channel's gap, which the barrier for electrons subtracts, is unchecked, as are the density, the permittivity and the bonds.", "properties": {}}, "caveats": ["The barriers rest on the dipoles of the film's faces, which the potential and the assumed amount of hydrogen set, and the standard errors leave that out. The potential feels no long-range field, and nothing keeps a film unpolarised. So a stack's barriers are for the film's middle, between faces whose own can differ by 2 eV. An insulator that is grown on a sheet may meet it quite differently, and its screening of the sheet's gap isn't included.", "A stack has a gap if r²SCAN gives it over 0.3 eV at its one k-point. The others are averaged in, and the mean is unsound if they are the majority.", "By our own rule, a cell is partly crystallised if its cations' strongest Bragg peak is over half a perfect crystal's. Glassy ones have 0.15 to 0.4 of it, and some lie between.", "The hybrid's gaps of these glasses can miss those of real films by about 2 eV either way. Silica's is 9.9 eV against a measured 8.9 (Afanas'ev and Stesmans, 2000).", "The quick quench leaves defects in some films, such as molecules of water, or silicon with under four anions."], "this_stack": {"electron_barrier_ev": 1.533, "hole_barrier_ev": 2.188, "r2scan_gap_at_one_k_point_ev": 2.001}, "mean_of_all_stacks": {"electron_barrier_ev": 1.371, "hole_barrier_ev": 2.355, "percent_with_a_gap": 100.0}, "partly_crystallised": false, "strongest_bragg_peak_of_the_cations": 0.281, "closest_pair_across_without_hydrogen": {"atoms": "Se–O", "angstrom": 2.93}, "hydrogens_on_no_anion": 0, "oxygens_with_two_or_more_hydrogens": 1, "quench_ps": 14.7, "structure_from_learned_potential": {"lattice_angstrom": [[11.46, 0.0, 0.0], [-5.73, 9.924, 0.0], [0.0, 0.0, 22.939]], "sites_fractional": [["Mo", 0.1653, 0.6859, 0.0739], ["Se", 0.8305, 0.3519, 0.0033], ["Se", 0.8339, 0.3501, 0.1473], ["Mo", 0.3325, 0.0174, 0.0764], ["Se", 0.996, 0.6843, 0.0028], ["Se", 0.0004, 0.6842, 0.1481], ["Mo", 0.1658, 0.1831, 0.0758], ["Se", 0.8309, 0.8492, 0.0044], ["Se", 0.8324, 0.8527, 0.1484], ["Mo", 0.3326, 0.5177, 0.0745], ["Se", 0.9994, 0.1824, 0.0033], ["Se", 0.9989, 0.1857, 0.1467], ["Mo", 0.498, 0.8503, 0.0758], ["Se", 0.1658, 0.5179, 0.0016], ["Se", 0.1663, 0.5201, 0.1442], ["Mo", 0.4987, 0.3502, 0.0774], ["Se", 0.1652, 0.0152, 0.0046], ["Se", 0.1649, 0.0172, 0.1484], ["Mo", 0.6648, 0.6847, 0.0777], ["Se", 0.3337, 0.3494, 0.0035], ["Se", 0.3303, 0.3511, 0.1482], ["Mo", 0.8315, 0.0171, 0.0757], ["Se", 0.5004, 0.6845, 0.0037], ["Se", 0.4957, 0.6833, 0.1485], ["Mo", 0.6651, 0.1838, 0.0758], ["Se", 0.3332, 0.8528, 0.003], ["Se", 0.3308, 0.8491, 0.1475], ["Mo", 0.8324, 0.5182, 0.0765], ["Se", 0.4986, 0.1851, 0.0042], ["Se", 0.4995, 0.1833, 0.1491], ["Mo", 0.9981, 0.8499, 0.0764], ["Se", 0.6641, 0.5188, 0.0068], ["Se", 0.6663, 0.5172, 0.1496], ["Mo", 0.999, 0.3514, 0.0742], ["Se", 0.6644, 0.0167, 0.0038], ["Se", 0.6649, 0.017, 0.1479], ["O", 0.9874, 0.9896, 0.7922], ["O", 0.3125, 0.8119, 0.7389], ["O", 0.2098, 0.5494, 0.8128], ["O", 0.7165, 0.2217, 0.3064], ["O", 0.5025, 0.5682, 0.5512], ["O", 0.454, 0.4066, 0.6511], ["O", 0.6987, 0.6035, 0.6327], ["Ti", 0.9936, 0.8341, 0.7751], ["Zr", 0.397, 0.5781, 0.7872], ["O", 0.9966, 0.5568, 0.8481], ["O", 0.317, 0.9613, 0.6595], ["O", 0.9977, 0.4631, 0.5451], ["O", 0.0961, 0.2778, 0.8392], ["O", 0.5719, 0.6224, 0.3962], ["Zr", 0.3774, 0.8833, 0.486], ["O", 0.7893, 0.3334, 0.8177], ["Zr", 0.8011, 0.5231, 0.8265], ["Zr", 0.6522, 0.969, 0.5826], ["O", 0.3045, 0.5557, 0.622], ["O", 0.8226, 0.7224, 0.8201], ["O", 0.0177, 0.0344, 0.504], ["Zr", 0.8893, 0.6483, 0.6607], ["O", 0.9481, 0.7339, 0.474], ["O", 0.3823, 0.7451, 0.4277], ["Zr", 0.6155, 0.3696, 0.4585], ["O", 0.4526, 0.9999, 0.3246], ["O", 0.0973, 0.9342, 0.7057], ["O", 0.2498, 0.6947, 0.5509], ["O", 0.528, 0.8338, 0.5163], ["Zr", 0.9559, 0.3841, 0.4512], ["Zr", 0.4921, 0.1203, 0.6196], ["Zr", 0.7916, 0.3693, 0.5775], ["O", 0.8447, 0.1872, 0.8815], ["Zr", 0.1937, 0.4792, 0.5479], ["Zr", 0.4978, 0.6698, 0.473], ["Zr", 0.2226, 0.2813, 0.4473], ["O", 0.0827, 0.0829, 0.624], ["O", 0.6961, 0.9459, 0.3881], ["O", 0.8065, 0.0757, 0.5193], ["Zr", 0.0141, 0.0213, 0.3241], ["O", 0.1564, 0.8559, 0.8039], ["Zr", 0.9389, 0.0051, 0.6934], ["Zr", 0.0981, 0.9364, 0.4595], ["O", 0.5597, 0.7685, 0.8078], ["O", 0.0615, 0.3307, 0.6128], ["O", 0.663, 0.4631, 0.8864], ["Zr", 0.1278, 0.3879, 0.6937], ["Zr", 0.7592, 0.7045, 0.5565], ["O", 0.6564, 0.7957, 0.6042], ["O", 0.1518, 0.5838, 0.6981], ["O", 0.7738, 0.3451, 0.4841], ["O", 0.4767, 0.0208, 0.7902], ["O", 0.198, 0.0455, 0.3193], ["O", 0.5186, 0.93, 0.6541], ["O", 0.5793, 0.6029, 0.7327], ["O", 0.0489, 0.2965, 0.4893], ["Zr", 0.0519, 0.6701, 0.5319], ["Zr", 0.3225, 0.0075, 0.7506], ["O", 0.933, 0.8964, 0.401], ["O", 0.9432, 0.1317, 0.2885], ["O", 0.7, 0.183, 0.6115], ["O", 0.9363, 0.8216, 0.6], ["O", 0.7304, 0.7969, 0.4791], ["O", 0.5434, 0.2584, 0.3787], ["O", 0.1994, 0.1194, 0.8696], ["Zr", 0.5154, 0.6166, 0.645], ["O", 0.7044, 0.1125, 0.7324], ["Ti", 0.449, 0.5064, 0.3392], ["O", 0.8458, 0.05, 0.628], ["Zr", 0.1526, 0.9521, 0.6155], ["O", 0.5574, 0.46, 0.2925], ["Zr", 0.2968, 0.739, 0.6512], ["O", 0.2551, 0.1207, 0.4391], ["Zr", 0.6769, 0.3874, 0.3171], ["O", 0.3327, 0.1408, 0.5896], ["O", 0.8256, 0.4372, 0.6629], ["O", 0.145, 0.6924, 0.3183], ["O", 0.0451, 0.1481, 0.3975], ["Zr", 0.9964, 0.1515, 0.5671], ["O", 0.9677, 0.3646, 0.7456], ["O", 0.0881, 0.5927, 0.451], ["Zr", 0.926, 0.292, 0.3109], ["O", 0.2289, 0.303, 0.5454], ["O", 0.958, 0.6461, 0.7479], ["O", 0.8838, 0.829, 0.2956], ["Zr", 0.5576, 0.9214, 0.7434], ["O", 0.5039, 0.0492, 0.4386], ["Zr", 0.9879, 0.3734, 0.8305], ["O", 0.6702, 0.4339, 0.7595], ["Zr", 0.3494, 0.0631, 0.3711], ["O", 0.2389, 0.8899, 0.4192], ["O", 0.5904, 0.3174, 0.5605], ["O", 0.3251, 0.3562, 0.3724], ["O", 0.694, 0.5613, 0.4869], ["Ti", 0.1394, 0.1646, 0.8041], ["Zr", 0.6242, 0.0685, 0.37], ["Zr", 0.7818, 0.6935, 0.4177], ["O", 0.06, 0.1918, 0.7252], ["O", 0.1841, 0.8879, 0.5301], ["O", 0.0955, 0.7321, 0.6269], ["Zr", 0.1389, 0.6672, 0.7775], ["O", 0.8354, 0.2045, 0.4026], ["O", 0.8621, 0.5793, 0.5695], ["O", 0.2982, 0.5029, 0.4695], ["O", 0.8531, 0.7854, 0.7137], ["Zr", 0.8575, 0.0325, 0.4403], ["O", 0.8786, 0.4649, 0.2935], ["O", 0.3062, 0.4286, 0.7267], ["O", 0.4817, 0.0025, 0.554], ["O", 0.7469, 0.5038, 0.3882], ["Zr", 0.4161, 0.3412, 0.5669], ["Zr", 0.221, 0.6209, 0.3755], ["Ti", 0.7053, 0.755, 0.7709], ["O", 0.3013, 0.181, 0.7632], ["O", 0.4353, 0.3463, 0.4775], ["O", 0.4464, 0.4493, 0.8178], ["O", 0.0616, 0.422, 0.3727], ["Zr", 0.4686, 0.3663, 0.7388], ["O", 0.7391, 0.9115, 0.7345], ["O", 0.4431, 0.7087, 0.7027], ["O", 0.0632, 0.4007, 0.251], ["Zr", 0.7358, 0.2925, 0.7306], ["O", 0.5202, 0.211, 0.7032], ["O", 0.3483, 0.5838, 0.3247], ["H", 0.9583, 0.5541, 0.296], ["H", 0.8446, 0.8067, 0.2572], ["H", 0.1753, 0.784, 0.3071], ["H", 0.1418, 0.3911, 0.2495], ["H", 0.5747, 0.4488, 0.8752], ["H", 0.8654, 0.1399, 0.9109], ["H", 0.753, 0.1683, 0.8855], ["H", 0.1836, 0.1397, 0.9085]]}, "structure_after_r2scan": {"lattice_angstrom": [[11.46, 0.0, 0.0], [-5.73, 9.924, 0.0], [0.0, 0.0, 22.939]], "sites_fractional": [["Mo", 0.2052, 0.7122, 0.0835], ["Se", 0.8707, 0.3788, 0.011], ["Se", 0.8734, 0.3765, 0.1556], ["Mo", 0.3726, 0.045, 0.0848], ["Se", 0.0374, 0.7113, 0.0114], ["Se", 0.0391, 0.7114, 0.157], ["Mo", 0.2052, 0.2113, 0.0832], ["Se", 0.8708, 0.8761, 0.0119], ["Se", 0.8729, 0.8802, 0.1572], ["Mo", 0.3717, 0.5447, 0.0837], ["Se", 0.0386, 0.2101, 0.01], ["Se", 0.0384, 0.2109, 0.1547], ["Mo", 0.5372, 0.8771, 0.0846], ["Se", 0.206, 0.5458, 0.0106], ["Se", 0.2041, 0.5448, 0.155], ["Mo", 0.5387, 0.3787, 0.085], ["Se", 0.2056, 0.0433, 0.0122], ["Se", 0.2048, 0.0454, 0.1566], ["Mo", 0.705, 0.7117, 0.0856], ["Se", 0.3736, 0.3786, 0.0113], ["Se", 0.3699, 0.3776, 0.1566], ["Mo", 0.8716, 0.0443, 0.0833], ["Se", 0.5394, 0.7115, 0.0121], ["Se", 0.5364, 0.7103, 0.1574], ["Mo", 0.7048, 0.2115, 0.0838], ["Se", 0.3723, 0.8792, 0.0116], ["Se", 0.3707, 0.8771, 0.1572], ["Mo", 0.8723, 0.5449, 0.0845], ["Se", 0.5381, 0.2125, 0.012], ["Se", 0.5399, 0.2123, 0.1576], ["Mo", 0.0381, 0.8774, 0.0844], ["Se", 0.7053, 0.5463, 0.0133], ["Se", 0.7066, 0.5446, 0.1578], ["Mo", 0.0388, 0.3775, 0.0825], ["Se", 0.7026, 0.0431, 0.012], ["Se", 0.7055, 0.0448, 0.1564], ["O", 0.9716, 0.9816, 0.7891], ["O", 0.296, 0.8039, 0.7342], ["O", 0.1961, 0.5436, 0.8097], ["O", 0.7096, 0.2125, 0.3024], ["O", 0.5027, 0.5656, 0.547], ["O", 0.4434, 0.4023, 0.648], ["O", 0.6883, 0.5974, 0.6305], ["Ti", 0.9807, 0.8278, 0.7727], ["Zr", 0.3825, 0.5698, 0.785], ["O", 0.9824, 0.5511, 0.8452], ["O", 0.3049, 0.9569, 0.6561], ["O", 0.9853, 0.4569, 0.542], ["O", 0.0852, 0.2743, 0.8349], ["O", 0.5629, 0.6171, 0.3917], ["Zr", 0.3696, 0.8779, 0.4833], ["O", 0.7756, 0.3243, 0.8172], ["Zr", 0.7853, 0.5144, 0.826], ["Zr", 0.6425, 0.9643, 0.5808], ["O", 0.302, 0.5581, 0.6153], ["O", 0.8092, 0.7145, 0.8171], ["O", 0.0202, 0.0438, 0.4998], ["Zr", 0.8772, 0.6421, 0.6576], ["O", 0.9423, 0.7274, 0.4673], ["O", 0.3768, 0.7408, 0.424], ["Zr", 0.6057, 0.3636, 0.4528], ["O", 0.4404, 0.9908, 0.3209], ["O", 0.0833, 0.9243, 0.7029], ["O", 0.239, 0.692, 0.5466], ["O", 0.5213, 0.8309, 0.5129], ["Zr", 0.9448, 0.3803, 0.4488], ["Zr", 0.4805, 0.1158, 0.6167], ["Zr", 0.7791, 0.3625, 0.575], ["O", 0.8453, 0.1892, 0.8865], ["Zr", 0.1845, 0.4769, 0.5431], ["Zr", 0.4941, 0.6685, 0.4691], ["Zr", 0.2137, 0.2757, 0.444], ["O", 0.071, 0.0771, 0.622], ["O", 0.6856, 0.9412, 0.3884], ["O", 0.7983, 0.0706, 0.5173], ["Zr", 0.9941, 0.0053, 0.3235], ["O", 0.142, 0.8473, 0.8009], ["Zr", 0.9233, 0.9956, 0.6901], ["Zr", 0.0906, 0.9326, 0.4582], ["O", 0.5457, 0.7607, 0.8052], ["O", 0.0545, 0.3287, 0.6099], ["O", 0.6497, 0.4628, 0.8864], ["Zr", 0.1121, 0.3776, 0.6922], ["Zr", 0.7442, 0.6906, 0.5518], ["O", 0.6449, 0.7908, 0.6025], ["O", 0.1398, 0.574, 0.6941], ["O", 0.7604, 0.337, 0.4811], ["O", 0.4597, 0.01, 0.7868], ["O", 0.1756, 0.0243, 0.3174], ["O", 0.5051, 0.922, 0.651], ["O", 0.5664, 0.5955, 0.7304], ["O", 0.0372, 0.2906, 0.4857], ["Zr", 0.0403, 0.6653, 0.5289], ["Zr", 0.3078, 0.0, 0.7471], ["O", 0.9246, 0.9017, 0.4037], ["O", 0.9091, 0.1011, 0.2874], ["O", 0.6885, 0.1762, 0.609], ["O", 0.9238, 0.8155, 0.5953], ["O", 0.7204, 0.7876, 0.4755], ["O", 0.5358, 0.2495, 0.3732], ["O", 0.176, 0.1031, 0.8668], ["Zr", 0.5065, 0.6134, 0.6422], ["O", 0.6885, 0.1046, 0.7302], ["Ti", 0.4426, 0.4989, 0.3348], ["O", 0.8351, 0.0466, 0.6256], ["Zr", 0.1404, 0.9469, 0.6124], ["O", 0.5514, 0.4535, 0.289], ["Zr", 0.2846, 0.7317, 0.6474], ["O", 0.2449, 0.1148, 0.4333], ["Zr", 0.6719, 0.3789, 0.3123], ["O", 0.3207, 0.1364, 0.5866], ["O", 0.8123, 0.4303, 0.6603], ["O", 0.135, 0.6795, 0.3171], ["O", 0.0379, 0.1486, 0.3898], ["Zr", 0.9885, 0.149, 0.5649], ["O", 0.9537, 0.3586, 0.7442], ["O", 0.0833, 0.5865, 0.4496], ["Zr", 0.9218, 0.2788, 0.3104], ["O", 0.2211, 0.3024, 0.5417], ["O", 0.943, 0.6377, 0.7449], ["O", 0.8477, 0.7882, 0.314], ["Zr", 0.5419, 0.9116, 0.7405], ["O", 0.4943, 0.044, 0.4345], ["Zr", 0.9754, 0.368, 0.8293], ["O", 0.6555, 0.4244, 0.7588], ["Zr", 0.3371, 0.0537, 0.3671], ["O", 0.2302, 0.8843, 0.4175], ["O", 0.5797, 0.3113, 0.5592], ["O", 0.3231, 0.3504, 0.3699], ["O", 0.6858, 0.554, 0.4804], ["Ti", 0.1256, 0.157, 0.8017], ["Zr", 0.6133, 0.0615, 0.3657], ["Zr", 0.7756, 0.6919, 0.4103], ["O", 0.0446, 0.1821, 0.7228], ["O", 0.172, 0.8836, 0.5284], ["O", 0.083, 0.7245, 0.6235], ["Zr", 0.1235, 0.6584, 0.7733], ["O", 0.8271, 0.2002, 0.3992], ["O", 0.8492, 0.5726, 0.5657], ["O", 0.291, 0.4993, 0.4656], ["O", 0.8397, 0.7788, 0.7109], ["Zr", 0.8507, 0.0351, 0.4379], ["O", 0.8773, 0.4532, 0.2941], ["O", 0.2927, 0.4222, 0.7231], ["O", 0.4694, 0.9976, 0.551], ["O", 0.7375, 0.4962, 0.383], ["Zr", 0.4069, 0.3362, 0.5637], ["Zr", 0.2141, 0.611, 0.3746], ["Ti", 0.6919, 0.7478, 0.7685], ["O", 0.2866, 0.1739, 0.7606], ["O", 0.425, 0.3367, 0.4746], ["O", 0.4312, 0.4405, 0.8147], ["O", 0.0559, 0.4135, 0.3726], ["Zr", 0.4549, 0.359, 0.7355], ["O", 0.7239, 0.903, 0.731], ["O", 0.4296, 0.7011, 0.7007], ["O", 0.0778, 0.3775, 0.258], ["Zr", 0.7239, 0.2859, 0.7293], ["O", 0.5065, 0.2044, 0.7007], ["O", 0.3338, 0.5694, 0.3201], ["H", 0.9564, 0.5429, 0.2982], ["H", 0.813, 0.7553, 0.2754], ["H", 0.1635, 0.7703, 0.3049], ["H", 0.1718, 0.436, 0.2684], ["H", 0.5601, 0.4447, 0.875], ["H", 0.8682, 0.1263, 0.9038], ["H", 0.749, 0.1531, 0.8874], ["H", 0.1644, 0.0976, 0.9086]]}, "definitions": "The barrier for holes is the channel's valence edge less the insulator's, and that for electrons is the insulator's conduction edge less the channel's. By our own rule, the glass's valence edge passes over one filled level for every 20 anions, which in oxides usually puts it 0.2 to 0.7 eV under the highest, and with nitrogen can put it further. Its conduction edge passes over up to as many empty levels that are spread over fewer than ten atoms.", "run_times": ["r²SCAN and HSE06 on the channel in our DFT code, 2 runs (3 to 12 atoms): 10 to 58 s each on 16 vCPUs (AMD EPYC).", "melt, quench and vibrations of the glass with PET-MAD, 6 runs (99 atoms): 1,673 to 2,534 s each on 4 vCPUs (AMD EPYC, Intel Xeon).", "r²SCAN relaxation of the glass in our DFT code, 6 runs (99 atoms): 88 to 442 s each on 16 vCPUs (AMD EPYC, Intel Xeon).", "levels of the glass in our DFT code, once with HSE06 and twice with dielectric-dependent PBE0, 6 runs (99 atoms): 208 to 513 s each on 16 vCPUs (AMD EPYC, Intel Xeon).", "melt and quench of the film with PET-MAD, 16 runs (132 atoms): 1,542 to 2,679 s each on 4 vCPUs (AMD EPYC).", "relaxation of the sheet on the film with PET-MAD and D3, 16 runs (168 atoms): 608 to 863 s each on 4 vCPUs (AMD EPYC).", "r²SCAN+rVV10 relaxation of the stack in our DFT code, 16 runs (168 atoms): 90 to 227 s each on 16 vCPUs (AMD EPYC, Intel Xeon)."]}